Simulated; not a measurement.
{"material": "Mo₃Os on ZnO(10-10)", "family": "contacts to zinc oxide and gallium oxide", "design": {"semiconductor": "ZnO", "face": "(10-10)", "contact": "Mo3Os"}, "name": "Mo₃Os on ZnO(10-10)", "semiconductor": "ZnO", "semiconductor_face": "(10-10)", "contact": "Mo3Os", "contact_structure": "relaxed from COD 1538575", "contact_space_group": "Pm-3n", "spin": "none, so any magnetic order is left out", "terminating_element": null, "segregated_element": null, "method": "Periodic cells of alternating semiconductor and contact, each with two interfaces and its own orientation of the contact, which takes the strain. The learned potential PET-MAD chose each cell's endings and arrangement. Our DFT code then relaxed all but the semiconductor's middle in r²SCAN (PAW, 480 eV). A barrier joins r²SCAN's Fermi level to the bulk's HSE06 band edges through the electrostatic potential in that middle, with spin–orbit coupling in the valence edge. It and the interface energy are means of the cell's two interfaces. The interface energy is against the bulk semiconductor and the strained contact, whose strain energy is the learned potential's, at the chemical potentials given, which are in the middle of any range that is left free, and against the pure element for any added atoms. That with no reservoir has each cell at the potentials that favour it least, of those that the two crystals allow. A relaxation has settled once its forces are under 0.12 eV/Å and the next step promises under 0.03 eV, or once they are under 0.35 eV/Å and two steps have gained under 0.03 eV.", "check_against_measurements": {"summary": "This method failed its comparison with measurements on such contacts. Against published electron barriers of 28 contacts on ZnO and β-Ga₂O₃, it was 0.57 eV off (root mean square), and 0.28 eV too low on average. The difference between two contacts was 0.75 eV off, which is worse than the 0.25 eV of predicting none, as it makes barriers vary with the metal far more than measured ones do. Compounds and interface energies are unchecked. That comparison came before the search was made to favour stoichiometric faces, and a rerun of most of its cases was still worse than predicting none. The calculated gaps of ZnO and β-Ga₂O₃ are only 2.50 and 4.19 eV, against a measured 3.35 (as quoted in Allen's thesis, University of Canterbury, 2008) and 4.88 (as quoted by Mock et al., Physical Review B 96, 245205, 2017), so hole barriers are probably too low. So these values are this method's, and aren't known to be a real contact's.", "properties": {}}, "notes": ["with one cell, the barrier is that of the arrangement found, and another search could give a different one", "every interface is clean and at 0 K; the search lets the outer 3 to 4 Å of each crystal mix, which for a reactive metal can take up most or all of the contact, as that may be only 11 Å thick", "the search is short and can miss the lowest arrangement, and the barriers have no image lowering or band bending", "the k-mesh is shifted to leave out the zone's centre, so states at a band's very edge aren't sampled; a negative barrier means that the Fermi level lies in the band, and its size is rough", "VASP supplied the band edges' small steps from the k-mesh to the true extrema, and the spin–orbit shift", "in choosing the cells, any more or less O than a stoichiometric face has was priced at whichever end of the semiconductor's range of chemical potentials favours it least"], "caution": "Some of these results are doubtful; see the notes after them.", "electron_barrier_eV": -0.08, "hole_barrier_eV": 2.58, "hse06_band_gap_eV": 2.5, "interface_energy_J_per_m2": 1.75, "interface_energy_with_no_reservoir_J_per_m2": 1.75, "values_are": "means over the cells", "cells_without_a_result": 0, "barrier_standard_error_eV": 0.27, "barrier_standard_error_is": "from the 0.27 eV by which such a contact's cells usually scatter", "chemical_potentials_against_the_elements_eV": {"Zn": -1.64, "O": -1.64, "Mo": 0.01, "Os": 0.01}, "cells": [{"contact_face": "(100)", "contact_strains_percent": [5.2, -2.2], "area_angstrom2": 50.8, "formula": "Mo32O54Os10Zn54", "electron_barrier_eV": -0.08, "hole_barrier_eV": 2.58, "interface_energy_J_per_m2": 1.75, "k_mesh": [6, 4, 1], "largest_force_eV_per_angstrom": 0.107, "relaxation_settled": true, "thickest_mixed_layer_angstrom": 0.0, "contact_atoms": 42, "contact_atoms_over_3.6_angstrom_from_the_semiconductors": 26, "structure_from_the_learned_potential": {"lattice_angstrom": [[0.0, 5.226, 0.0], [-9.716, 0.0, 0.0], [1.626, -2.603, 38.79]], "species": ["Mo", "Mo", "Mo", "Mo", "Os", "Os", "Mo", "Mo", "Mo", "Mo", "O", "O", "Zn", "Zn", "Zn", "O", "Zn", "Zn", "O", "O", "O", "Zn", "O", "Zn", "Zn", "Zn", "O", "O", "Zn", "O", "O", "O", "Zn", "Zn", "O", "O", "O", "Zn", "Zn", "Zn", "Zn", "O", "Zn", "O", "Zn", "O", "Zn", "O", "Zn", "O", "Zn", "O", "Zn", "O", "Zn", "O", "Zn", "O", "Zn", "O", "Zn", "O", "Zn", "O", "Zn", "O", "Zn", "O", "Zn", "O", "Zn", "O", "Zn", "O", "Zn", "O", "Zn", "O", "Zn", "O", "Zn", "O", "Zn", "O", "Zn", "O", "Zn", "O", "Zn", "Zn", "Zn", "O", "O", "O", "Zn", "Zn", "O", "O", "O", "Zn", "O", "O", "Zn", "Zn", "Zn", "O", "Zn", "O", "O", "O", "Zn", "Zn", "O", "Zn", "Zn", "Zn", "O", "O", "Mo", "Mo", "Mo", "Mo", "Os", "Os", "Mo", "Mo", "Mo", "Mo", "Os", "Os", "Mo", "Mo", "Mo", "Mo", "Mo", "Mo", "Os", "Os", "Mo", "Mo", "Mo", "Mo", "Mo", "Mo", "Os", "Os", "Mo", "Mo", "Mo", "Mo"], "cartesian_positions_angstrom": [[-8.107, 5.392, -15.797], [-3.252, 0.219, -15.522], [-0.729, 3.904, -14.691], [-5.769, 3.901, -14.688], [-8.106, 2.69, -14.52], [-3.248, 2.911, -14.304], [-0.771, 1.26, -14.376], [-5.725, 1.259, -14.367], [-8.108, -0.033, -13.355], [-3.242, 5.321, -13.106], [-4.933, 0.626, -12.301], [-1.553, 0.633, -12.3], [-1.833, 2.795, -12.209], [-4.654, 2.797, -12.207], [-8.088, 2.681, -12.036], [-8.098, 0.709, -11.667], [-1.572, 5.197, -10.324], [-4.912, 5.196, -10.323], [-1.6, 3.201, -10.349], [-4.883, 3.2, -10.348], [-8.098, 3.184, -10.187], [-8.099, 5.125, -9.922], [-3.241, 0.59, -9.467], [-3.241, 2.572, -9.377], [-0.034, 2.546, -9.305], [-6.448, 2.545, -9.301], [-0.074, 0.581, -9.257], [-6.408, 0.58, -9.254], [-3.24, 5.212, -7.529], [-3.239, 3.224, -7.546], [-0.011, 3.207, -7.468], [-6.468, 3.207, -7.466], [-0.034, 5.181, -7.367], [-6.447, 5.181, -7.364], [-8.099, 0.604, -6.534], [-1.667, 0.62, -6.541], [-4.813, 0.62, -6.54], [-8.098, 2.586, -6.525], [-1.646, 2.597, -6.531], [-4.832, 2.597, -6.53], [-4.851, 0.002, -4.648], [-4.856, 3.247, -4.689], [-1.627, 0.002, -4.648], [-1.621, 3.247, -4.69], [-8.097, -0.004, -4.636], [-8.097, 3.243, -4.684], [-6.478, 2.62, -3.74], [-6.478, 0.64, -3.74], [-3.239, 2.62, -3.74], [-3.239, 0.64, -3.74], [0.0, 2.62, -3.74], [0.0, 0.64, -3.74], [-3.239, 0.008, -1.87], [-3.239, 3.253, -1.87], [0.0, 0.008, -1.87], [0.0, 3.253, -1.87], [-6.478, 0.008, -1.87], [-6.478, 3.253, -1.87], [-4.858, 2.62, -0.935], [-4.858, 0.64, -0.935], [-1.619, 2.62, -0.935], [-1.619, 0.64, -0.935], [-8.097, 2.62, -0.935], [-8.097, 0.64, -0.935], [-1.619, 0.008, 0.935], [-1.619, 3.253, 0.935], [-8.097, 0.008, 0.935], [-8.097, 3.253, 0.935], [-4.858, 0.008, 0.935], [-4.858, 3.253, 0.935], [-3.239, 2.62, 1.87], [-3.239, 0.64, 1.87], [0.0, 2.62, 1.87], [0.0, 0.64, 1.87], [-6.478, 2.62, 1.87], [-6.478, 0.64, 1.87], [0.0, 0.008, 3.74], [0.0, 3.253, 3.74], [-6.478, 0.008, 3.74], [-6.478, 3.253, 3.74], [-3.239, 0.008, 3.74], [-3.239, 3.253, 3.74], [-1.62, 2.611, 4.638], [-1.62, 0.632, 4.682], [-8.09, 2.617, 4.649], [-8.095, 0.636, 4.687], [-4.865, 2.618, 4.65], [-4.86, 0.637, 4.688], [-8.071, 5.215, 6.529], [-4.884, 5.216, 6.53], [-1.62, 5.205, 6.525], [-8.049, 3.238, 6.539], [-4.902, 3.238, 6.541], [-1.618, 3.223, 6.534], [-9.683, 2.577, 7.368], [-3.269, 2.578, 7.37], [-9.706, 0.603, 7.464], [-3.249, 0.603, 7.466], [-6.478, 0.619, 7.542], [-6.476, 2.607, 7.53], [-9.641, 3.205, 9.254], [-3.307, 3.206, 9.258], [-9.683, 5.171, 9.3], [-3.269, 5.172, 9.303], [-6.477, 5.197, 9.374], [-6.476, 3.214, 9.464], [-1.616, 2.528, 9.928], [-1.617, 0.585, 10.185], [-8.117, 0.602, 10.345], [-4.836, 0.601, 10.345], [-4.807, 2.598, 10.324], [-8.146, 2.6, 10.327], [-1.602, 3.332, 11.678], [-1.607, 0.077, 12.034], [-7.881, 0.199, 12.204], [-5.072, 0.196, 12.205], [-4.792, 3.26, 12.299], [-8.158, 3.256, 12.302], [-6.473, 2.712, 13.11], [-1.628, 2.573, 13.36], [-8.953, 3.887, 14.368], [-4.007, 3.884, 14.374], [-6.479, 0.301, 14.307], [-1.624, 5.303, 14.521], [-9.0, 1.296, 14.689], [-3.962, 1.296, 14.693], [-6.483, 2.842, 15.528], [-1.618, 2.789, 15.796], [-4.08, 2.748, 16.912], [-8.88, 2.752, 16.912], [-7.698, 5.302, 16.85], [-2.834, 5.328, 16.998], [-5.262, 5.297, 16.85], [-0.41, 5.328, 16.996], [-6.477, 2.684, 18.105], [-1.622, 2.715, 18.244], [-6.479, 5.306, 19.309], [-1.621, 5.307, 19.475], [-4.049, 4.01, 19.397], [-8.907, 4.01, 19.394], [-4.051, 1.395, 19.399], [-8.91, 1.396, 19.396], [-6.48, 2.711, 20.549], [-1.619, 2.685, 20.69], [-4.024, 2.751, 21.868], [-8.938, 2.749, 21.868], [-7.692, 5.328, 21.795], [-2.838, 5.301, 21.943], [-5.268, 5.325, 21.797], [-0.405, 5.298, 21.946]]}, "structure_relaxed_in_r2scan": {"lattice_angstrom": [[0.0, 5.226, 0.0], [-9.716, 0.0, 0.0], [1.624, -2.584, 38.767]], "species": ["Mo", "Mo", "Mo", "Mo", "Os", "Os", "Mo", "Mo", "Mo", "Mo", "O", "O", "Zn", "Zn", "Zn", "O", "Zn", "Zn", "O", "O", "O", "Zn", "O", "Zn", "Zn", "Zn", "O", "O", "Zn", "O", "O", "O", "Zn", "Zn", "O", "O", "O", "Zn", "Zn", "Zn", "Zn", "O", "Zn", "O", "Zn", "O", "Zn", "O", "Zn", "O", "Zn", "O", "Zn", "O", "Zn", "O", "Zn", "O", "Zn", "O", "Zn", "O", "Zn", "O", "Zn", "O", "Zn", "O", "Zn", "O", "Zn", "O", "Zn", "O", "Zn", "O", "Zn", "O", "Zn", "O", "Zn", "O", "Zn", "O", "Zn", "O", "Zn", "O", "Zn", "Zn", "Zn", "O", "O", "O", "Zn", "Zn", "O", "O", "O", "Zn", "O", "O", "Zn", "Zn", "Zn", "O", "Zn", "O", "O", "O", "Zn", "Zn", "O", "Zn", "Zn", "Zn", "O", "O", "Mo", "Mo", "Mo", "Mo", "Os", "Os", "Mo", "Mo", "Mo", "Mo", "Os", "Os", "Mo", "Mo", "Mo", "Mo", "Mo", "Mo", "Os", "Os", "Mo", "Mo", "Mo", "Mo", "Mo", "Mo", "Os", "Os", "Mo", "Mo", "Mo", "Mo"], "cartesian_positions_angstrom": [[-8.105, 5.307, -15.774], [-3.246, 0.09, -15.588], [-0.668, 3.846, -14.659], [-5.826, 3.846, -14.656], [-8.106, 2.568, -14.508], [-3.245, 2.949, -14.316], [-0.799, 1.218, -14.367], [-5.693, 1.218, -14.366], [-8.106, -0.05, -13.35], [-3.245, 5.284, -13.173], [-4.898, 0.7, -12.279], [-1.589, 0.7, -12.281], [-1.775, 2.811, -12.232], [-4.713, 2.811, -12.231], [-8.088, 2.669, -12.027], [-8.102, 0.733, -11.65], [-1.568, 5.25, -10.372], [-4.911, 5.25, -10.37], [-1.594, 3.254, -10.35], [-4.884, 3.255, -10.348], [-8.096, 3.225, -10.168], [-8.098, 5.165, -9.921], [-3.24, 0.632, -9.47], [-3.239, 2.619, -9.41], [-0.039, 2.586, -9.315], [-6.438, 2.586, -9.311], [-0.086, 0.62, -9.252], [-6.394, 0.62, -9.251], [-3.239, 5.24, -7.564], [-3.239, 3.25, -7.548], [-0.013, 3.235, -7.458], [-6.464, 3.235, -7.456], [-0.04, 5.208, -7.385], [-6.438, 5.208, -7.384], [-8.098, 0.623, -6.535], [-1.672, 0.637, -6.536], [-4.806, 0.637, -6.536], [-8.098, 2.606, -6.536], [-1.65, 2.615, -6.542], [-4.827, 2.615, -6.541], [-4.85, 0.006, -4.663], [-4.855, 3.251, -4.68], [-1.628, 0.006, -4.663], [-1.622, 3.251, -4.681], [-8.097, 0.0, -4.654], [-8.097, 3.248, -4.675], [-6.478, 2.62, -3.74], [-6.478, 0.64, -3.74], [-3.239, 2.62, -3.74], [-3.239, 0.64, -3.74], [0.0, 2.62, -3.74], [0.0, 0.64, -3.74], [-3.239, 0.008, -1.87], [-3.239, 3.253, -1.87], [0.0, 0.008, -1.87], [0.0, 3.253, -1.87], [-6.478, 0.008, -1.87], [-6.478, 3.253, -1.87], [-4.858, 2.62, -0.935], [-4.858, 0.64, -0.935], [-1.619, 2.62, -0.935], [-1.619, 0.64, -0.935], [-8.097, 2.62, -0.935], [-8.097, 0.64, -0.935], [-1.619, 0.008, 0.935], [-1.619, 3.253, 0.935], [-8.097, 0.008, 0.935], [-8.097, 3.253, 0.935], [-4.858, 0.008, 0.935], [-4.858, 3.253, 0.935], [-3.239, 2.62, 1.87], [-3.239, 0.64, 1.87], [0.0, 2.62, 1.87], [0.0, 0.64, 1.87], [-6.478, 2.62, 1.87], [-6.478, 0.64, 1.87], [0.0, 0.008, 3.74], [0.0, 3.253, 3.74], [-6.478, 0.008, 3.74], [-6.478, 3.253, 3.74], [-3.239, 0.008, 3.74], [-3.239, 3.253, 3.74], [-1.62, 2.615, 4.654], [-1.619, 0.636, 4.674], [-8.088, 2.62, 4.663], [-8.094, 0.64, 4.68], [-4.867, 2.62, 4.664], [-4.861, 0.64, 4.68], [-8.065, 5.233, 6.541], [-4.889, 5.233, 6.542], [-1.619, 5.223, 6.536], [-8.044, 3.255, 6.535], [-4.91, 3.255, 6.535], [-1.619, 3.241, 6.535], [-9.676, 2.602, 7.384], [-3.278, 2.602, 7.386], [-9.703, 0.628, 7.455], [-3.252, 0.628, 7.457], [-6.477, 0.644, 7.548], [-6.477, 2.633, 7.565], [-9.631, 3.242, 9.25], [-3.323, 3.242, 9.252], [-9.675, 5.208, 9.312], [-3.278, 5.208, 9.314], [-6.477, 5.242, 9.411], [-6.477, 3.254, 9.469], [-1.619, 2.562, 9.92], [-1.618, 0.622, 10.167], [-8.122, 0.653, 10.348], [-4.832, 0.652, 10.349], [-4.806, 2.648, 10.372], [-8.149, 2.648, 10.371], [-1.617, 3.356, 11.648], [-1.612, 0.068, 12.026], [-7.947, 0.212, 12.232], [-5.01, 0.213, 12.233], [-4.824, 3.326, 12.28], [-8.134, 3.327, 12.28], [-6.479, 2.685, 13.172], [-1.623, 2.577, 13.349], [-8.926, 3.85, 14.367], [-4.032, 3.849, 14.366], [-6.479, 0.353, 14.317], [-1.622, 5.191, 14.506], [-9.064, 1.253, 14.655], [-3.897, 1.251, 14.656], [-6.479, 2.722, 15.586], [-1.623, 2.71, 15.775], [-4.074, 2.691, 16.912], [-8.886, 2.69, 16.91], [-7.69, 5.256, 16.856], [-2.851, 5.268, 16.96], [-5.27, 5.256, 16.857], [-0.392, 5.268, 16.958], [-6.48, 2.674, 18.142], [-1.621, 2.638, 18.221], [-6.48, 5.269, 19.32], [-1.621, 5.272, 19.446], [-4.05, 3.975, 19.384], [-8.91, 3.975, 19.383], [-4.052, 1.359, 19.383], [-8.908, 1.358, 19.382], [-6.479, 2.64, 20.545], [-1.622, 2.676, 20.624], [-4.029, 2.694, 21.857], [-8.931, 2.694, 21.855], [-7.709, 5.274, 21.804], [-2.832, 5.26, 21.911], [-5.25, 5.275, 21.807], [-0.411, 5.258, 21.91]]}}], "notes_on_the_results": {"notes": ["at electron barriers under 0.37 eV the Fermi level is inside r²SCAN's own conduction band, whose electrons may hold the barrier up"]}, "run_times": ["structure search with the learned potential PET-MAD (150 atoms): 693 s on 16 vCPUs (AMD EPYC).", "r²SCAN relaxation in our DFT code (150 atoms): 543 s on 16 vCPUs (Intel Xeon).", "r²SCAN single point in our DFT code (150 atoms): 1,247 s on 16 vCPUs (Intel Xeon)."]}